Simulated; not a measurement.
{"formula": "K2Cr2UTe6", "space_group": "C2/m", "property": "magnetic ground state among collinear orders", "method": {"name": "r²SCAN+rVV10", "program": "dft", "known_error": "On compounds of Ce, Yb and the actinides in our tests, it told rightly whether a magnet has a net moment or is an antiferromagnet in 29 of 41, and gave moments to 30 of 43 that have no magnetic order. Its competing phases and elements may have used any of our builds. Put on one zero, their energies agreed within 0.13 meV per atom in nine of ten, but about one magnetic run in fifty ended in another state."}, "notes": ["The moments are spins alone, and a site's is that within a sphere whose radius is about 0.4 of its atom's shortest bond.", "A label such as Te1 counts that element's sites, in the structure's order.", "The values with spin–orbit coupling rest on a further run, with no atom moved and the spins started along c. All the others leave it out. A small change in an actinide's spin doesn't show that the coupling matters little.", "A partly filled 5f shell has several states in r²SCAN, and a calculation can end in one that is up to 0.1 eV per atom above the lowest, with another gap and another ranking of the magnetic orders.", "The moments on uranium are the spins alone, without the orbital moment, which opposes the spin and is usually as large or larger. The real moments on uranium, and their order, may be quite different, or they may vanish.", "The ground state's two gaps alone don't show whether spin–orbit coupling has inverted the bands."], "caution": "Some of these results are doubtful; see the notes after them.", "values": {"magnetic_order": "ferromagnetic", "kind_of_order_is_decided_in_this_method": false, "net_moment_μB_per_formula_unit": 8.0, "magnetisation_T": 0.26, "site_moments_μB": {"Cr": 3.2, "U": 2.2, "Te1": -0.14, "Te2": -0.13}, "with_spin_orbit": {"sizes_of_spin_moments_μB": {"Cr": 3.22, "U": 2.04}, "net_spin_moment_μB_per_formula_unit": 7.94}, "without_it_on_the_same_k_points": {"sizes_of_spin_moments_μB": {"Cr": 3.2, "U": 2.2}, "net_spin_moment_μB_per_formula_unit": 8.0}, "list_of_orders": [{"order": "parallel spins", "energy_meV_per_magnetic_atom": 0}, {"order": "spins opposed in none of the Cr–U pairs at 4.09 Å, none of the Cr–Cr pairs at 4.09 Å and half at 8.58 Å", "energy_meV_per_magnetic_atom": 0.1}, {"order": "spins opposed in none of the Cr–U pairs at 4.09 Å, none of the Cr–Cr pairs at 4.09 Å and all at 8.58 Å", "energy_meV_per_magnetic_atom": 0.2}, {"order": "spins opposed in all of the Cr–U pairs at 4.09 Å, all of the Cr–Cr pairs at 4.09 Å and all at 8.58 Å", "energy_meV_per_magnetic_atom": 58}, {"order": "Cr opposed to U (spins opposed in all of the Cr–U pairs at 4.09 Å, none of the Cr–Cr pairs at 4.09 Å and none at 8.58 Å)", "energy_meV_per_magnetic_atom": 63}]}, "structure": {"cell": {"a": 7.033, "b": 12.513, "c": 8.585, "beta": 104.83}, "sites": [["K", "4g", 0, 0.1568, 0], ["Cr", "4h", 0, 0.3337, 0.5], ["U", "2c", 0, 0, 0.5], ["Te", "4i", 0.3046, 0, 0.3044], ["Te", "8j", 0.2391, 0.1809, 0.6938]], "relaxed_in": "r²SCAN+rVV10", "starting_structure": "a calculated one from the Alexandria database"}, "ground_state": {"method": "r²SCAN+rVV10", "program": "dft", "energy_above_hull_meV_per_atom": 32}, "notes_on_the_results": {"notes": ["By their coarse meshes of k-points, the list's energies can be several meV off.", "The magnetic order is undecided, since the lowest states are too close to rank with confidence. One of them has opposed spins and no net moment, and the values are for another.", "This is the lowest state found from 17 collinear starts. The list's distances and energies, per Cr or U atom, are from rougher runs with fewer k-points, on the structure relaxed from parallel spins. With the full k-points, and relaxed only where that promised a gain, the best other state of short period (spins opposed in none of the Cr–U pairs at 4.09 Å, none of Cr–Cr at 4.09 Å and all at 8.58 Å) lies 0.2 meV per Cr or U atom higher. An order that turns over less often, as with two layers up and two down, or unevenly, as with one spin in four, lies closer to parallel spins, at +0.1 meV per Cr or U atom with the full k-points, but isn't counted as the best other state. The list leaves out further states, from +24 up.", "Calculated moments can open a gap as narrow as this crystal's in one that is really a metal, as r²SCAN's do in TaSe₂, though a real gap may also be wider."]}}